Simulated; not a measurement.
{"formula": "Sr2RhPdBi2", "space_group": "Ibam", "property": "relaxed structure and formation energy", "method": {"name": "r²SCAN+rVV10", "program": "dft"}, "notes": ["A learned potential took the relaxation's first steps, and DFT finished it. No distortion of lower symmetry was looked for, except any that an order of spins or orbitals brings, so the crystal may be unstable against one.", "The values with spin–orbit coupling rest on a further run, with no atom moved and the spins started along c. All the others leave it out. In our tests on four compounds of Pb, formation energies lay 0.12 eV per atom below measured enthalpies on average without the coupling, and 0.03 below with it.", "The hull is built from a list of measured and predicted phases of these elements, in the same method. Most of those were relaxed by a learned potential and then loosely by DFT, which in a few left the potential's cell as it was.", "In our tests the cohesive energies of 22 transition metals missed by 0.4 eV per atom on average, and a compound carries its elements' errors in proportion.", "Without spin–orbit coupling, which lowers free atoms of Tl, Pb, Bi and Po, the cohesive energy is too high.", "The states at the Fermi level are averaged over about 0.1 eV.", "Our list of phases has no other structure of this formula, so none was compared.", "The magnetic orders were compared without spin–orbit coupling, which is strong on Rh, and can change which is lowest."], "caution": "Some of these results are doubtful; see the notes after them.", "values": {"formation_energy_eV_per_atom": -0.649, "energy_above_hull_meV_per_atom": 111, "cohesive_energy_eV_per_atom": 3.86, "band_gap_eV": 0.0, "states_at_fermi_level_per_eV_per_atom": 0.78, "unenhanced_sommerfeld_coefficient_mJ_per_K2_per_mol_of_atoms": 1.85, "density_g_per_cm3": 8.14, "volume_Å3_per_atom": 27.28, "magnetic_order": "antiferromagnetic", "kind_of_order_is_decided_in_this_method": true, "net_moment_μB_per_formula_unit": 0.0, "formation_energy_with_spin_orbit_eV_per_atom": -0.622, "band_gap_with_spin_orbit_eV": 0.0, "states_at_fermi_level_with_spin_orbit_per_eV_per_atom": 0.71, "dimensions_of_bonding": 3, "is_polar": false, "nearest_neighbours_Å": {"Rh–Bi": 2.78, "Pd–Bi": 2.84, "Sr–Pd": 3.22}, "neighbours": {"Sr": "2 Pd at 3.22 Å, 2 Rh at 3.24 Å and 5 Bi at 3.40 to 3.57 Å [1 more Bi at 3.70 Å]", "Rh": "4 Bi at 2.78 Å, 4 Sr at 3.24 Å, 2 Rh at 3.33 Å and 2 Pd at 3.39 Å", "Pd": "4 Bi at 2.84 Å, 4 Sr at 3.22 Å, 2 Pd at 3.33 Å and 2 Rh at 3.39 Å", "Bi": "2 Rh at 2.78 Å, 2 Pd at 2.84 Å and 5 Sr at 3.40 to 3.57 Å [1 more Sr at 3.70 Å]"}, "lowest_mixture_of_other_formulas": [{"formula": "SrPdBi", "space_group": "Pnma", "share_of_atoms": 0.5, "formation_energy_eV_per_atom": -0.833, "structure_is_by_analogy": true}, {"formula": "Sr4Bi3", "space_group": "Pbam", "share_of_atoms": 0.292, "formation_energy_eV_per_atom": -1.121, "structure_is_by_analogy": true}, {"formula": "Rh", "share_of_atoms": 0.125}, {"formula": "RhBi", "space_group": "P6_3/mmc", "share_of_atoms": 0.083, "formation_energy_eV_per_atom": -0.202, "structure_is_from": "the Materials Project"}], "energy_above_that_mixture_meV_per_atom": 111}, "structure": {"cell": {"a": 6.773, "b": 14.535, "c": 6.651}, "sites": [["Sr", "8j", 0.2465, 0.3492, 0], ["Rh", "4a", 0, 0, 0.25], ["Pd", "4b", 0.5, 0, 0.25], ["Bi", "8j", 0.2426, 0.1036, 0]], "relaxed_in": "r²SCAN+rVV10", "before_relaxation": {"source": "a calculated one from the Alexandria database", "space_group": "Ibam", "cell": {"a": 6.861, "b": 14.762, "c": 6.751}, "sites": [["Sr", "8j", 0.2462, 0.3494, 0], ["Rh", "4a", 0, 0, 0.25], ["Pd", "4b", 0.5, 0, 0.25], ["Bi", "8j", 0.2415, 0.1023, 0]]}}, "notes_on_the_results": {"notes": ["The formation energy is relative to fcc Sr (ferromagnetic in r²SCAN+rVV10, unlike the real metal; the moments lower that metal by about 8 meV per Sr atom), fcc Rh, fcc Pd (ferromagnetic in r²SCAN+rVV10, unlike the real metal; the moments lower that metal by about 10 meV per Pd atom) and rhombohedral Bi.", "The Sr₄Bi₃ in the mixture lies 22 meV per atom below a measured form, which is in space group I-43d (COD 4344124).", "DFT often gives a metal weak moments that the real one lacks, so this one's may not be real."], "on_the_method": {"known_error": "On compounds with a large volume per atom in our tests, it missed measured formation enthalpies by 0.06 eV per atom and volumes by 1.7% on average. Its competing phases and elements may have used any of our builds. Put on one zero, their energies agreed within 0.13 meV per atom in nine of ten, but about one magnetic run in fifty ended in another state."}}, "run_times": {"relaxation_and_ground_state": ["The learned potential PET-MAD, first guess at the structure, which DFT may not use (12 atoms): 14 s on 4 vCPUs (Intel Xeon).", "r²SCAN+rVV10 single point, 2 runs (12 atoms): 15 s (120 k-points, light settings) and 21 s (32 k-points, spin-polarised) on 4 vCPUs (AMD EPYC).", "r²SCAN+rVV10 single point, 6 runs (spin-polarised): from 9 s (12 atoms, 120 k-points, light settings) to 67 s (24 atoms, 144 k-points) on 16 vCPUs (AMD EPYC), summing to 2.6 min.", "r²SCAN+rVV10 relaxation (12 atoms, 128 k-points, spin-polarised, 5 steps): 26 s on 16 vCPUs (AMD EPYC).", "r²SCAN+rVV10 single point, 5 runs (spin-polarised, light settings): from 61 s (24 atoms, 60 k-points) to 1.9 min (24 atoms, 64 k-points) on 16 vCPUs, summing to 6.9 min.", "r²SCAN+rVV10 single point with band energies (24 atoms, 144 k-points, bands at 112 k-points, spin-polarised): 5.3 min on 16 vCPUs (Intel Xeon).", "r²SCAN+rVV10 single point with density of states (24 atoms, 30 k-points, 240-point k-mesh for the density of states, spin-polarised): 58 s on 16 vCPUs (AMD EPYC).", "r²SCAN+rVV10+SOC single point with density of states (24 atoms, 30 k-points, 240-point k-mesh for the density of states): 4.7 min on 16 vCPUs (Intel Xeon).", "Together these used 5.6 vCPU-hours."]}}